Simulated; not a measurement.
{"formula": "LaVO3", "space_group": "P2_1/c", "property": "thermal expansion", "method": {"name": "the quasi-harmonic approximation to first order (Grüneisen's relation), by finite displacements in r²SCAN+U", "program": "The DFT code for the forces and stresses, with our own scripts for the phonons and their sums", "known_error": "In our test of r²SCAN on 31 insulators without moments, mostly simple and all bonded in three dimensions, the mean coefficient near 300 K was typically 9% from the measured one, and nine in ten were within 20%, while the seven whose axes were compared, all uniaxial, were typically 1 × 10⁻⁶/K off along an axis and 4 at worst, which a crystal that expands more may exceed."}, "notes": ["The phonons are frozen waves at 4 special wavevectors, in supercells of up to 40 atoms, with the crystal pulled and pushed by up to 0.8%.", "The modes and the stiffness are kept as at 0 K, so above 300 K a real crystal's coefficient usually rises further than these do.", "The listed modes are at the volume of 0 K, and their Grüneisen parameters are for pressure from all sides. A single mode's is less sure than a group's, above all at a low frequency.", "Left out are defects, melting and other changes of phase, and any anharmonicity beyond the modes' shift with strain.", "The spins are held in their order of 0 K at every temperature, so the change of volume as that order is lost, as in Invar, is left out too, as is their heat capacity.", "Heat's excitation of an ion's low-lying d or f levels isn't calculated, so where such levels are unequally filled the axes can be far off.", "A mean coefficient is over the directions, and at one temperature unless a range is named. The bulk moduli are Reuss's bound. Those at 0 and 300 K are the static lattice's at those temperatures' volumes, so they have only the softening that comes from swelling. The modes are grouped by frequency, and their Grüneisen parameters are weighted by heat capacity. Those, the thermal pressures and any compliances are at the volume of 0 K with zero-point motion, and the mean coefficient is the thermal pressure over three times the modulus there.", "Wavevectors q are in the reciprocal axes of the conventional cell.", "The remaining notes are on the crystal's structure and ground state.", "In our tests on oxides, the gap in r²SCAN with a U missed measured ones by 0.5 eV on average, and was about as often too wide as too narrow.", "r²SCAN+U can choose the wrong magnetic order, or give one to a crystal that really has none.", "With a U, an order of the d orbitals can distort a crystal far more than it really does."], "caution": "The crystal's structure or ground state is in some doubt; see the notes after the results.", "structure": {"cell": {"a": 5.558, "b": 5.501, "c": 9.679, "beta": 124.84}, "sites": [["La", "4e", 0.2464, 0.0289, 0.7505], ["V", "2a", 0, 0, 0], ["V", "2d", 0.5, 0, 0.5], ["O", "4e", 0.1757, 0.2186, 0.4593], ["O", "4e", 0.2363, 0.7179, 0.4581], ["O", "4e", 0.3293, 0.0133, 0.2534]], "relaxed_in": "r²SCAN+U (U = 1 eV on V)", "starting_structure": "a measured one from the Crystallography Open Database"}, "values": {"mean_linear_expansion_at_300_K_1e-6_per_K": 9.3, "expansion_by_axis_at_300_K_1e-6_per_K": {"a": 10.7, "b": 38, "c": -16.7}, "principal_expansions_at_300_K_1e-6_per_K": [-22, 12.0, 38], "mean_linear_expansion_by_temperature_1e-6_per_K": {"100 K": 4.8, "200 K": 7.8, "300 K": 9.3, "400 K": 10.1, "500 K": 10.5, "700 K": null, "1000 K": null, "1300 K": null}, "mean_linear_expansion_from_300_to_1000_K_1e-6_per_K": null, "fully_quasi_harmonic_expansion_at_300_K_1e-6_per_K": null, "mean_gruneisen_parameter_at_300_K": 1.75, "mean_frequency_by_third_of_the_modes_cm-1": {"lowest": 134, "middle": 306, "highest": 506}, "gruneisen_parameter_by_third_of_the_modes": {"lowest": 2.3, "middle": 1.2, "highest": 1.7}, "part_of_mean_expansion_by_third_of_the_modes_1e-6_per_K": {"lowest": 4.8, "middle": 2.2, "highest": 2.4}, "thermal_pressure_at_300_K_MPa_per_K": 4.8, "zero_point_swelling_percent_of_volume": 0.69, "volume_at_300_K_Å3_per_atom": 12.29, "density_at_300_K_g_per_cm3": 6.43, "static_bulk_modulus_GPa": 177, "bulk_modulus_at_0_K_GPa": 172, "bulk_modulus_at_300_K_GPa": 166, "heat_capacity_at_constant_pressure_at_300_K_J_per_K_mol_atoms": 20.5, "specific_heat_at_300_K_J_per_g_K": 0.43, "calculated_wavevectors": [{"at": "q = (0, 0, 1/2)", "percent_of_zone": 25.0, "modes_as_cm-1_and_gruneisen_parameter": [[60, 0.1], [60, 0.1], [69, 0.7], [69, 0.7], [110, 1.8], [110, 1.8], [113, 1.9], [113, 1.9], [124, 0.8], [124, 0.8], [126, 1.2], [126, 1.2], [147, 0.8], [147, 0.8], [170, 1.4], [170, 1.4], [174, 1.08], [174, 1.08], [184, 0.83], [184, 0.83], [234, 1.71], [234, 1.71], [266, 0.59], [266, 0.59], [282, 1.6], [282, 1.6], [299, 1.06], [299, 1.06], [307, 0.9], [307, 0.9], [314, 1.01], [314, 1.01], [332, 0.91], [332, 0.91], [342, 1.4], [342, 1.4], [348, 1.35], [348, 1.35], [364, 1.54], [364, 1.54], [388, 0.74], [388, 0.74], [413, 1.02], [413, 1.02], [454, 3.39], [454, 3.39], [457, 0.82], [457, 0.82], [479, 0.75], [479, 0.75], [489, 2.22], [489, 2.22], [514, 2.68], [514, 2.68], [540, 2.52], [540, 2.52], [642, 1.58], [642, 1.58], [664, 1.53], [664, 1.53]]}, {"at": "q = (1/2, 0, 0)", "percent_of_zone": 25.0, "modes_as_cm-1_and_gruneisen_parameter": [[33, 40.0], [74, 7.6], [87, 0.2], [91, 0.0], [94, 0.9], [101, 2.2], [101, 1.2], [109, 1.5], [111, 2.0], [112, 1.9], [124, 1.3], [127, 1.0], [140, 7.6], [176, 2.21], [177, 1.39], [178, 1.32], [190, 1.25], [195, 0.5], [206, 0.48], [212, 1.45], [216, 1.1], [233, 1.28], [241, 0.77], [251, 1.51], [264, 1.39], [268, 1.6], [279, 1.3], [280, 1.13], [284, 0.59], [291, 2.39], [310, 0.73], [315, 1.32], [317, 0.64], [320, 1.09], [333, 0.6], [342, 0.74], [349, 1.44], [357, 1.05], [360, 1.11], [369, 0.3], [375, 0.91], [379, 0.86], [381, 1.26], [410, 0.78], [437, 3.06], [460, 3.1], [480, 2.55], [488, 1.08], [490, 2.44], [498, 0.99], [505, 1.54], [508, 0.89], [521, 2.61], [523, 2.46], [532, 2.25], [533, 2.1], [659, 1.67], [660, 1.67], [662, 1.64], [666, 1.58]]}, {"at": "q = (0, 1/2, 1/2)", "percent_of_zone": 25.0, "modes_as_cm-1_and_gruneisen_parameter": [[76, 9.0], [76, 9.0], [83, 3.2], [83, 3.2], [88, 2.0], [88, 2.0], [101, 1.8], [101, 1.8], [114, 1.5], [114, 1.5], [125, 1.2], [125, 1.2], [162, 3.9], [162, 3.9], [194, 1.37], [194, 1.37], [195, 1.07], [195, 1.07], [207, 1.41], [207, 1.41], [257, 1.48], [257, 1.48], [259, 1.77], [259, 1.77], [282, 1.14], [282, 1.14], [287, 0.89], [287, 0.89], [310, 1.17], [310, 1.17], [322, 0.99], [322, 0.99], [326, 1.73], [326, 1.73], [345, 0.9], [345, 0.9], [346, 1.11], [346, 1.11], [373, 0.72], [373, 0.72], [389, 0.98], [389, 0.98], [393, 1.04], [393, 1.04], [436, 2.08], [436, 2.08], [468, 0.56], [468, 0.56], [481, 2.87], [481, 2.87], [485, 1.73], [485, 1.73], [525, 2.29], [525, 2.29], [531, 2.57], [531, 2.57], [654, 1.61], [654, 1.61], [654, 1.6], [654, 1.6]]}, {"at": "q = (1/2, 1/2, 0)", "percent_of_zone": 25.0, "modes_as_cm-1_and_gruneisen_parameter": [[77, 2.2], [77, 2.2], [79, 1.8], [79, 1.8], [97, 1.6], [97, 1.6], [100, 1.9], [100, 1.9], [128, 1.1], [128, 1.1], [132, 0.9], [132, 0.9], [173, 1.74], [173, 1.74], [200, 0.53], [200, 0.53], [211, 0.99], [211, 0.99], [221, 1.28], [221, 1.28], [236, 1.52], [236, 1.52], [242, 1.22], [242, 1.22], [277, 1.47], [277, 1.47], [284, 1.71], [284, 1.71], [297, 1.46], [297, 1.46], [313, 0.81], [313, 0.81], [332, 1.04], [332, 1.04], [341, 1.22], [341, 1.22], [357, 1.14], [357, 1.14], [368, 0.91], [368, 0.91], [395, 0.78], [395, 0.78], [401, 0.87], [401, 0.87], [482, 2.77], [482, 2.77], [492, 1.29], [492, 1.29], [496, 0.92], [496, 0.92], [511, 2.4], [511, 2.4], [517, 2.56], [517, 2.56], [523, 2.38], [523, 2.38], [640, 1.62], [640, 1.62], [646, 1.59], [646, 1.59]]}]}, "measured": ["Measured: volume 12.05 Å³/atom (diffraction)."], "ground_state": {"method": "r²SCAN+U", "program": "dft", "energy_above_hull_meV_per_atom": 0, "magnetic_order": "antiferromagnetic"}, "notes_on_the_results": {"notes": ["As a check, a set that samples the zone more coarsely (one special wavevector, in a supercell of 40 atoms) gives a mean coefficient of 10.5 × 10⁻⁶/K and a mean Grüneisen parameter of 1.96, both at 300 K. In one direction the two sets' coefficients differ by up to 3.1 × 10⁻⁶/K. Both sets were chosen by the learned potential PET-OMat, which gives 7.7 × 10⁻⁶/K for the mean coefficient at 300 K, on a structure that the potential relaxed and DFT didn't.", "By 700 K its length in one direction has changed by over 1.7%, beyond which this first-order theory isn't trusted. At face value, and if the crystal stays solid, its mean coefficients in 10⁻⁶/K are 10.9 at 700 K, 11.1 at 1000 K, 11.2 at 1300 K and an average of 10.6 from 300 to 1000 K, none of which is counted as a result.", "The full quasi-harmonic approximation, which lets the crystal soften as it swells, runs away by 300 K. So the first-order values are less sure than usual, above all along an axis. Here the full approximation takes each frequency as a straight line in the strain. In our test on seven cubic crystals, a fifth to a third of its rise over the first-order value came from that simplification.", "In the coarser set of wavevectors, the Grüneisen parameters of the groups of modes differ by up to 0.52, and their mean frequencies by up to 1%.", "No mode at these wavevectors has a negative Grüneisen parameter.", "In so low a symmetry the expansion's principal directions needn't be the cell's axes. That of the lowest coefficient lies at 79° to a, 90° to b and 24° to c, and that of the highest at 90° to a, 0° to b and 90° to c. At the rate that holds at 300 K, β changes by +0.34° for each 1000 K.", "In DFT the crystal has no imaginary mode at the wavevectors that were calculated for these numbers, near the volume that zero-point motion gives it. It is stable throughout the zone in the learned potential PET-OMat, on a structure that the potential relaxed and DFT didn't.", "A separate calculation of its harmonic spectrum, by frozen waves, found no imaginary mode at its own wavevectors.", "The remaining notes are on the crystal's structure and ground state.", "The crystal's structure is within 0.1 Å of space group Pnma.", "The crystal's relaxation began in space group Pnma with 20 atoms in the primitive cell, and didn't keep that symmetry.", "The lowest calculated mixture of competing phases rests on the fitted energy of V, with which that metal's compounds are usually off by 0.1 eV for each of its atoms, and seldom by over 0.3. Alloys and other metal-rich compounds of V are left out in r²SCAN+U, and one of them might lower the mixture."]}, "run_times": {"this_property": ["The learned potential PET-OMat, relaxation, and quasi-harmonic phonons in supercells (20-atom unit cell): 2.4 min on 16 vCPUs (AMD EPYC).", "r²SCAN+U single point, 536 runs (spin-polarised): from 25 s (20 atoms, 96 k-points) to 4.2 min (40 atoms, 4×4×4 k-mesh) on 16 vCPUs, summing to 19 h.", "Together these used 308 vCPU-hours."]}}